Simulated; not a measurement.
{"property": "adsorption energy", "adsorbate": "H2S", "adsorbate_name": "hydrogen sulfide", "adsorbate_formula": "H2S", "surface": "bare IrO₂(110)", "series": ["Adsorption of the hydrides of Si, P, S and Cl on bare IrO₂(110), changing the element", "Adsorption of H2S on the bare (110) faces of rutile oxides, changing the metal"], "definition": "The energy of the slab with one adsorbate, less those of the relaxed clean slab and the free adsorbate, so that a negative one means binding. It has no zero-point, thermal or spin–orbit term.", "method": "Plane-wave PAW DFT, with a dipole correction and Gaussian smearing of 0.2 eV, extrapolated to none. r²SCAN+rVV10 relaxed the slabs at a cutoff of 570 eV with a shifted 2×2 mesh, and their energies are single points with a Γ-centred 3×3 mesh. rev-vdW-DF2, vdW-DF2 and RPBE each relaxed the lowest structure and its references again, with no search of its own (so a looser form may be lower in it) and with the slab scaled to its own lattice, at 510 eV (570 for vdW-DF2). The free adsorbate is in a box, at Γ with 0.01 eV of smearing. The DFT code's cutoffs are the middle of a smooth edge, and its single points have its search for lower electronic states. The slab's runs have no spin.", "slab": "The slab was cut from the bulk crystal, with 3 trilayers. The lowest is held at the bulk's places. Its cell has 72 O and 36 Ir, and one adsorbate on one side, which is 0.83 per nm².", "search": "The learned potential PET-MAD with D3 and another learned potential proposed poses from 208 starts and 24 further moves. DFT took a few steps in 16 trials, and went on to relax 6. The search was for the whole molecule, and didn't look for its reactions, whose products may lie much lower. Starts were put in contact, so a barrier may lie between the gas and a structure here.", "known_errors": "Against 5 measured energies of small molecules on RuO₂, IrO₂ and TiN, r²SCAN+rVV10 failed our check. It missed them by 0.47 eV on average (41% of their mean), mostly binding too strongly. The other methods' errors in the energies were 31% in rev-vdW-DF2, 17% in vdW-DF2 and 36% in RPBE. None of those adsorbates had S. Against the RPA on its own structures, on Cu, Ru, Mo and TiN, r²SCAN+rVV10 bound molecules more strongly by 0.42 eV on average (44%, in 38 cases), and atoms and radicals by 0.45 eV (12%, in 17). rev-vdW-DF2 did so by 21% and 13%. In 70 random cases, two searches that were at least as thorough as this one differed by over 0.05 eV in five (by up to 1.2 eV, or about 50%), and in a sixth only one of them found a minimum with the molecule whole. So a lower structure is missed in a few per cent or more. In 25 cases, 1.3 to 2 times the area moved the energy by 0.02 eV on average (1%), and 0.19 at most. On ten metallic faces two more held layers moved CO's and O's energies by 0.06 eV on average (2%), and by 0.13 at most.", "notes": ["This thin slab shears by about 0.2 Å across its rows, which a thick one may not."], "adsorption_energy_eV": {"r²SCAN+rVV10": -2.16, "rev-vdW-DF2": null, "vdW-DF2": -1.63, "RPBE": -1.3}, "why_null": {"rev-vdW-DF2": "It didn't keep this form in that functional. It is split into SH (bonded to the surface's Ir) and H (bonded to the surface's O). Within the adsorbate 1 S–H bond opened."}, "agreement": "The 3 functionals agree on the sign. They span 0.86 eV, or 40% of r²SCAN+rVV10's value.", "lower_product_from_another_start": {"about": "So in r²SCAN+rVV10 the whole adsorbate is at best metastable. The barrier to this wasn't calculated and may be high, and other products may lie lower.", "binding": "It is split into SH (bonded to the surface's Ir) and H (bonded to the surface's O). Within the adsorbate 1 S–H bond opened.", "energy_from_the_same_zero_eV": {"r²SCAN+rVV10": -2.99, "rev-vdW-DF2": -2.7, "vdW-DF2": -2.38, "RPBE": -2.06}}, "log10_of_the_desorption_rate_per_s": {"about": "Only an estimate, which takes the binding energy for the barrier. Its prefactor of 1e15 per second is assumed, and could be off by two or three powers of ten. Each 0.1 eV of error in the energy is about another, and r²SCAN+rVV10 mostly binds too strongly, so the true rate is probably higher, and may lie outside the range. A reaction may come first.", "150 °C": {"r²SCAN+rVV10": -11, "range_over_the_functionals": [-11, 0]}, "300 °C": {"r²SCAN+rVV10": -4, "range_over_the_functionals": [-4, 4]}}, "in_r²SCAN+rVV10": {"geometry": {"about": "A bond here is a distance within 0.4 Å of the sum of two covalent radii, or 0.3 Å with H.", "binding": "Its S is bonded to 1 Ir of the surface.", "bonds_to_the_surface": {"adsorbate S (which had bonds to 2 H) to surface Ir (which had 5 O among its neighbours)": {"ang": [2.31], "bond_index_ICOBI": [0.57]}}, "height_of_its_lowest_S_over_the_outermost_O_ang": 1.14, "its_most_changed_bonds_free_and_adsorbed_ang": {"S–H": [[1.341, 1.355], [1.341, 1.354]]}, "angles_free_and_adsorbed_deg": {"at its bonded S": [[91.9], [94.9]]}, "largest_move_in_the_slab_but_for_H_ang": {"O": 0.13}, "shortest_distance_to_its_periodic_images_ang": 10.09}, "parts_of_the_energy_eV": {"straining_the_slab": 0.17, "straining_the_adsorbate": 0.01, "joining_the_two_in_those_shapes": -2.34}, "rVV10's_term_within_the_whole_eV": -0.24, "bader_charges_e": {"net_on_the_adsorbate's_atoms": 0.3, "at_its_closest_bonds_before_and_after": {"adsorbate S (which had bonds to 2 H)": [0.06, 0.17], "surface Ir (which had 5 O among its neighbours)": [1.64, 1.57]}}, "dipole_of_the_free_adsorbate_debye": 1.01, "work_function_clean_and_covered_eV": [6.08, 5.45], "d_band_centre_of_the_clean_site_from_the_fermi_level_eV": {"Ir": -1.92}, "vibrations": {"about": "Harmonic and unscaled. The slab is fixed but for atoms bonded to the adsorbate (unless 6.5 or more times as heavy as their partner), so some modes are partly the slab's. The zero-point change is with all of it fixed. The adsorbed list has only modes with over 12% of their kinetic energy on the adsorbate. Modes against the surface are rough, and those under 100 cm⁻¹ aren't listed.", "free_per_cm": [2717, 2702, 1202], "adsorbed_per_cm": [2598, 2585, 1150, 736, 663, 309, 175, 113, 105], "change_of_zero_point_energy_on_adsorption_eV": 0.11}, "structure": {"about": "In Å, from the slab's nearest atom, with z along the outward normal.", "cell_ang": [[11.395, 0.0, 0.0], [-4.374, 10.522, 0.0], [0.0, 0.0, 26.0]], "adsorbate": ["S -0.03 -0.10 2.30", "H -0.06 1.21 2.62", "H -1.34 -0.31 2.57"], "nearest_atoms_of_the_slab": ["Ir 0.00 0.00 0.00", "O -1.72 -2.58 1.17", "O 1.74 2.61 1.18", "O -2.00 -0.12 -0.05", "O -0.65 1.89 0.02", "O 0.66 -1.90 -0.05", "O 2.00 0.12 0.02", "O -4.36 -0.85 1.17", "Ir -3.07 -1.75 0.00", "Ir 0.44 3.51 0.00", "O -0.86 4.40 1.17", "Ir -2.64 1.75 -0.11"]}}, "as_the_other_functionals_relaxed_it": {"vdW-DF2": {"lattice_longer_by_percent": 3.3, "bond_from_its_S_to_Ir_ang": 2.41}, "RPBE": {"lattice_longer_by_percent": 1.7, "bond_from_its_S_to_Ir_ang": 2.35}}, "orbital_levels_from_the_vacuum_eV": {"about": "An empty level within 1.2 eV of the vacuum is left out.", "r²SCAN+rVV10": {"free_adsorbate": {"highest_filled": -6.54}}}, "runs_below": "They are those on the slab with its adsorbate, and any that ran out of memory. The references' had like inputs, and are left out with their warnings. The first steps were stopped after six on purpose, which the DFT code can call a failure.", "run_times": ["relaxations with a learned potential, and not DFT (111 atoms): 28 s on one shared H100.", "search for poses with the learned potential PET-MAD-S 1.6.0 and D3 (111 atoms): 1,350 s on 16 vCPUs (AMD EPYC).", "r²SCAN+rVV10 first steps from several poses in the DFT code, 5 runs (111 atoms): 399 to 1,026 s each on 8 vCPUs (AMD EPYC).", "r²SCAN+rVV10 relaxation, 6 runs (111 atoms): 319 to 661 s each on 8 vCPUs (AMD EPYC).", "r²SCAN+rVV10 forces at displaced structures, for vibrations, in the DFT code (111 atoms): 1,559 s on 8 vCPUs (AMD EPYC).", "run in the DFT code that needed more memory, 2 runs: 406 to 782 s each on 8 vCPUs (AMD EPYC).", "r²SCAN+rVV10 single point (111 atoms): 787 s on 16 vCPUs (AMD EPYC).", "r²SCAN+rVV10 single point (111 atoms): 906 s on 8 vCPUs (AMD EPYC).", "rev-vdW-DF2 relaxation, 2 runs (111 atoms): 229 to 789 s each on 8 vCPUs (AMD EPYC, Intel Xeon).", "rev-vdW-DF2 single point, 2 runs (111 atoms): 91 to 170 s each on 8 vCPUs (AMD EPYC).", "vdW-DF2 relaxation, 2 runs (111 atoms): 177 to 187 s each on 8 vCPUs (AMD EPYC, Intel Xeon).", "vdW-DF2 single point, 2 runs (111 atoms): 93 to 149 s each on 16 vCPUs (AMD EPYC, Intel Xeon).", "RPBE relaxation, 2 runs (111 atoms): 189 to 310 s each on 8 vCPUs (AMD EPYC).", "RPBE single point, 2 runs (111 atoms): 91 to 151 s each on 8 vCPUs (AMD EPYC)."]}